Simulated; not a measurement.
{"material": "amorphous SiO₂/largely crystalline HfO₂ with an oxide layer of 75% Sn and 25% Lu", "family": "dipole layers between amorphous silica and largely crystalline hafnia", "design": {"dopant": "Lu", "codopant": "Sn", "share": 75}, "added_cations_1e14_per_cm2": {"Lu": 1.81, "Sn": 5.44}, "method": "Learned potentials made this structure. NEP89 quenched the two films, and PET-MAD relaxed them, and then, with every mass set to 25 u, melted the middle of the stack at 5000 K, held it at 3200 K for 4.5 ps, cooled it to 1400 K in 9 ps and then to 100 K, and relaxed it. r²SCAN at 500 eV (PAW, Γ point, dipole correction) then relaxed it for up to 12 steps, towards 0.12 eV/Å. Atoms tagged 0 stayed where the potentials put them, and those tagged 2 moved as one body. The undoped stacks' and crystalline oxides' values were calculated beforehand in the DFT code, with the same PAW files. A threshold shift is the vacuum step of a blank, which is the same stack with a layer of HfO₂, less this stack's.", "check_against_measurements": "This method missed its check: for six elements, differences between mean shifts were 0.32 V off, where 0.25 was allowed and predicting no change gives 0.44. That supports a large change's direction, and not its size. The other quantities are unchecked. No measured shift was compared for Lu. No measured shift was compared for Sn.", "limits": "There is no silicon channel, gate metal or fixed charge, and the layer was put at the interface by hand. The potentials have no explicit long-range electrostatics. PET-MAD's energies favour large dipoles more than r²SCAN's do, so it probably exaggerates differences between layers. The slab's free faces can set its gap. The melt's height is fixed by an assumed volume for each oxide, which the added thickness mostly repeats.", "note": "This is one small glass. Its step scatters from glass to glass by 0.6 to 1.2 V, depending on the layer, so only the mean of many is a prediction. A state's shares are as the DFT code divides it among the atoms, and another division would give other shares.", "zero_of_the_shifts": "The blank only adds HfO₂ to HfO₂, which should shift nothing, yet its vacuum step lies 0.26 ± 0.05 V from that of the stack with no layer, for an unknown cause. So the zero of these shifts is unsure by about that much, and those from the blank were mostly more negative than the measured ones. This layer's mean shift is negative from the blank and positive from the stack with no layer, so the calculation doesn't show which way it moves a threshold.", "threshold_shift_of_all_cells_V": {"mean": -0.09, "standard_error": 0.071, "cells": 122, "mean_from_the_stack_with_no_layer": 0.162}, "r2SCAN": {"vacuum_step_hafnia_less_silica_eV": -2.194, "slab_gap_eV": 2.167, "highest_filled_state_shares": {"O": 0.96, "Si": 0.0, "Hf": 0.0, "Sn": 0.03, "Lu": 0.01}, "lowest_empty_state_shares": {"O": 0.51, "Si": 0.0, "Hf": 0.11, "Sn": 0.37, "Lu": 0.01}, "threshold_shift_V": 0.267, "largest_force_left_eV_per_angstrom": 0.097, "dopants": {"Lu": {"effective_coordination_number": 5.18, "oxygen_bond_angstrom": 2.195, "share_of_its_oxygens_on_Si": 0.09, "share_of_its_oxygens_on_Hf": 0.73}, "Sn": {"effective_coordination_number": 4.77, "oxygen_bond_angstrom": 2.017, "share_of_its_oxygens_on_Si": 0.24, "share_of_its_oxygens_on_Hf": 0.64}}, "Si_O_Si_bridges": 44, "oxygens_on_one_Si": 8, "O_O_bonds": 0}, "structure_from_the_learned_potentials": {"cell_angstrom": [10.5, 10.5, 29.0], "elements": "O O O O Si O O Si Si Si O O Si O O O O Si Si O O O O O Si Si O Si O O O O O Si Si Si O Si Si Si Si O O O O O O Si O O O O O O O O O O Si Si Si O O Si O O Si O O O Si O O O O O Hf O O Hf O O O O Hf O O O O O O O Hf O Hf O Hf O O Hf O O Hf Hf Hf Hf O Hf Hf O O Hf O O Hf O O O O O O Hf Hf O Hf O O O O O Hf Hf Hf O O Hf O Hf O O Hf O O O O O Sn Sn O Lu Sn O O O O O Sn Sn O O Lu O O O Sn O O", "tags": "10110100000110001001000101100101011111111000110110010101111011101001000121111222212212211111221112221112111221121212212121112112121222221221122211111111111111111111111", "positions_angstrom": [[2.189, 5.758, 10.242], [8.428, 9.501, 7.25], [1.17, 2.637, 9.465], [1.061, 6.21, 12.47], [6.46, 1.243, 5.773], [9.034, 2.658, 13.903], [7.334, 5.438, 5.49], [0.918, 10.482, 6.287], [5.293, 10.36, 8.018], [8.407, 6.592, 5.948], [3.147, 2.494, 5.856], [8.903, 5.474, 12.64], [7.165, 8.283, 11.027], [2.041, 4.934, 5.826], [6.105, 4.55, 7.74], [6.341, 0.931, 7.366], [4.993, 10.288, 9.6], [0.314, 2.493, 8.1], [7.405, 8.448, 7.945], [1.664, 10.224, 10.179], [0.814, 1.424, 7.01], [8.409, 8.034, 5.118], [5.873, 8.886, 7.556], [4.83, 5.186, 9.992], [0.693, 5.272, 6.694], [4.995, 10.416, 11.216], [5.507, 1.388, 11.629], [3.574, 0.929, 5.901], [9.287, 2.164, 8.493], [5.412, 2.742, 9.456], [3.861, 0.274, 7.377], [3.575, 10.144, 11.915], [2.281, 0.068, 5.389], [0.663, 9.473, 9.13], [0.506, 10.29, 14.47], [10.269, 5.363, 11.826], [3.011, 4.358, 12.509], [0.9, 6.403, 9.495], [9.044, 1.105, 9.714], [5.233, 5.907, 11.383], [2.032, 0.116, 11.728], [7.872, 6.982, 7.441], [10.147, 10.115, 5.339], [5.003, 0.852, 5.103], [7.459, 1.041, 9.982], [0.699, 7.982, 9.683], [0.218, 3.897, 7.359], [6.465, 2.212, 10.593], [1.901, 1.733, 11.803], [9.927, 5.966, 5.923], [1.153, 6.205, 7.922], [3.887, 6.686, 11.939], [7.592, 0.254, 5.113], [1.125, 10.062, 12.957], [3.555, 4.084, 7.867], [7.395, 3.298, 11.282], [6.097, 9.321, 11.732], [6.475, 6.856, 11.057], [0.701, 2.493, 11.035], [6.264, 4.364, 6.108], [2.517, 5.759, 11.846], [9.733, 10.193, 9.344], [10.092, 5.783, 10.244], [4.898, 4.13, 8.78], [0.354, 3.852, 11.775], [6.743, 2.852, 5.658], [3.355, 4.049, 6.241], [2.328, 9.718, 17.695], [0.94, 9.397, 7.491], [4.732, 4.597, 5.553], [8.635, 9.6, 5.64], [7.562, 8.593, 9.525], [4.558, 9.564, 22.081], [7.541, 1.551, 16.314], [8.596, 7.9, 20.278], [6.532, 0.097, 14.347], [3.771, 5.937, 16.392], [7.327, 0.818, 23.841], [2.029, 9.563, 21.875], [0.787, 2.565, 23.464], [7.327, 7.82, 23.853], [2.605, 2.523, 17.974], [7.327, 4.313, 23.847], [4.884, 4.319, 23.89], [1.69, 2.332, 19.819], [4.884, 7.813, 23.892], [4.562, 2.567, 22.076], [8.653, 4.481, 20.212], [0.65, 0.643, 19.653], [2.811, 7.649, 16.418], [0.881, 6.304, 18.023], [5.86, 7.43, 20.041], [6.032, 2.565, 23.47], [9.806, 9.564, 22.084], [9.896, 4.768, 18.263], [5.312, 10.394, 16.56], [4.64, 3.346, 18.704], [4.885, 0.817, 23.892], [7.278, 6.073, 21.892], [6.031, 9.564, 23.473], [8.305, 6.083, 17.932], [3.257, 4.096, 20.274], [9.426, 9.654, 19.445], [0.782, 6.065, 23.466], [7.577, 2.66, 19.677], [0.894, 8.336, 17.2], [5.206, 5.55, 15.084], [3.444, 7.815, 22.361], [6.026, 6.066, 23.473], [0.78, 4.215, 19.612], [9.635, 9.444, 17.45], [8.691, 7.817, 22.374], [7.957, 4.664, 15.263], [7.277, 9.566, 21.888], [2.24, 5.848, 19.631], [4.561, 6.067, 22.073], [10.139, 4.319, 23.894], [8.548, 0.908, 20.271], [2.08, 7.818, 23.839], [8.658, 3.147, 18.003], [9.807, 6.068, 22.08], [7.307, 6.149, 19.753], [2.317, 9.656, 19.759], [4.413, 9.612, 19.127], [3.447, 4.316, 22.358], [5.829, 1.861, 19.344], [7.415, 9.685, 18.635], [2.034, 2.568, 21.875], [3.158, 0.978, 20.313], [2.08, 4.312, 23.832], [2.053, 2.69, 16.017], [3.449, 0.815, 22.358], [8.695, 4.317, 22.373], [10.14, 0.816, 23.893], [9.81, 2.569, 22.08], [0.786, 9.563, 23.465], [3.638, 5.339, 18.247], [8.697, 0.816, 22.37], [2.08, 0.813, 23.829], [3.69, 2.224, 14.803], [5.618, 1.617, 15.48], [2.031, 6.072, 21.879], [10.138, 7.813, 23.897], [7.282, 2.571, 21.886], [1.053, 1.154, 15.221], [7.696, 8.192, 15.166], [4.373, 4.049, 13.915], [7.691, 3.96, 13.157], [8.447, 8.481, 12.002], [7.68, 9.949, 16.517], [6.129, 9.339, 20.053], [2.718, 4.53, 15.405], [9.369, 10.392, 14.46], [5.768, 4.945, 12.573], [0.807, 8.965, 15.336], [0.187, 3.66, 16.582], [4.196, 8.964, 17.222], [7.871, 9.45, 13.583], [6.214, 4.45, 19.369], [6.099, 2.959, 14.038], [7.062, 6.387, 16.02], [0.642, 8.572, 19.323], [5.364, 7.341, 17.019], [5.154, 3.127, 16.849], [8.869, 2.959, 15.842], [9.842, 1.597, 11.038], [2.965, 7.682, 20.206]]}, "structure_after_r2SCAN": {"cell_angstrom": [10.5, 10.5, 29.0], "elements": "O O O O Si O O Si Si Si O O Si O O O O Si Si O O O O O Si Si O Si O O O O O Si Si Si O Si Si Si Si O O O O O O Si O O O O O O O O O O Si Si Si O O Si O O Si O O O Si O O O O O Hf O O Hf O O O O Hf O O O O O O O Hf O Hf O Hf O O Hf O O Hf Hf Hf Hf O Hf Hf O O Hf O O Hf O O O O O O Hf Hf O Hf O O O O O Hf Hf Hf O O Hf O Hf O O Hf O O O O O Sn Sn O Lu Sn O O O O O Sn Sn O O Lu O O O Sn O O", "tags": "10110100000110001001000101100101011111111000110110010101111011101001000121111222212212211111221112221112111221121212212121112112121222221221122211111111111111111111111", "positions_angstrom": [[2.194, 5.777, 10.23], [8.428, 9.501, 7.25], [1.17, 2.634, 9.465], [1.068, 6.178, 12.472], [6.46, 1.243, 5.773], [8.997, 2.615, 13.849], [7.334, 5.438, 5.49], [0.918, 10.482, 6.287], [5.293, 10.36, 8.018], [8.407, 6.592, 5.948], [3.147, 2.494, 5.856], [8.906, 5.439, 12.625], [7.164, 8.252, 11.001], [2.041, 4.934, 5.826], [6.105, 4.55, 7.74], [6.341, 0.931, 7.366], [4.988, 10.265, 9.597], [0.314, 2.493, 8.1], [7.405, 8.448, 7.945], [1.685, 10.208, 10.142], [0.814, 1.424, 7.01], [8.409, 8.034, 5.118], [5.873, 8.886, 7.556], [4.811, 5.174, 9.996], [0.693, 5.272, 6.694], [4.986, 10.399, 11.206], [5.491, 1.375, 11.606], [3.574, 0.929, 5.901], [9.287, 2.164, 8.493], [5.393, 2.728, 9.438], [3.861, 0.274, 7.377], [3.571, 10.105, 11.91], [2.281, 0.068, 5.389], [0.655, 9.46, 9.119], [0.448, 10.248, 14.388], [10.279, 5.331, 11.823], [3.034, 4.332, 12.45], [0.893, 6.403, 9.49], [9.043, 1.1, 9.704], [5.218, 5.897, 11.377], [2.031, 0.092, 11.689], [7.872, 6.982, 7.441], [10.147, 10.115, 5.339], [5.003, 0.852, 5.103], [7.459, 1.024, 9.979], [0.66, 7.974, 9.688], [0.218, 3.897, 7.359], [6.45, 2.193, 10.561], [1.91, 1.706, 11.786], [9.927, 5.966, 5.923], [1.153, 6.205, 7.922], [3.88, 6.68, 11.946], [7.592, 0.254, 5.113], [1.084, 10.034, 12.89], [3.555, 4.084, 7.867], [7.369, 3.292, 11.244], [6.108, 9.308, 11.724], [6.454, 6.843, 11.028], [0.705, 2.473, 11.03], [6.264, 4.364, 6.108], [2.519, 5.746, 11.826], [9.733, 10.189, 9.344], [10.106, 5.742, 10.24], [4.898, 4.13, 8.78], [0.372, 3.823, 11.796], [6.743, 2.852, 5.658], [3.355, 4.049, 6.241], [2.318, 9.682, 17.601], [0.94, 9.397, 7.491], [4.732, 4.597, 5.553], [8.635, 9.6, 5.64], [7.576, 8.592, 9.519], [4.511, 9.553, 21.985], [7.489, 1.534, 16.262], [8.58, 7.866, 20.188], [6.5, 0.136, 14.221], [3.69, 5.903, 16.317], [7.28, 0.807, 23.745], [1.982, 9.551, 21.779], [0.74, 2.553, 23.367], [7.28, 7.809, 23.756], [2.542, 2.495, 17.881], [7.28, 4.302, 23.751], [4.837, 4.307, 23.793], [1.63, 2.31, 19.724], [4.837, 7.801, 23.796], [4.516, 2.555, 21.98], [8.611, 4.479, 20.12], [0.608, 0.618, 19.558], [2.793, 7.642, 16.312], [0.856, 6.275, 17.913], [5.847, 7.454, 19.979], [5.985, 2.554, 23.374], [9.759, 9.553, 21.988], [9.857, 4.752, 18.173], [5.327, 10.31, 16.457], [4.596, 3.274, 18.636], [4.838, 0.806, 23.796], [7.231, 6.062, 21.796], [5.984, 9.553, 23.377], [8.257, 6.061, 17.851], [3.208, 4.064, 20.189], [9.412, 9.629, 19.363], [0.735, 6.054, 23.37], [7.537, 2.639, 19.589], [0.87, 8.311, 17.101], [5.158, 5.5, 15.058], [3.397, 7.804, 22.265], [5.98, 6.054, 23.377], [0.737, 4.202, 19.522], [9.627, 9.425, 17.363], [8.644, 7.805, 22.278], [7.925, 4.632, 15.21], [7.23, 9.555, 21.792], [2.207, 5.816, 19.528], [4.514, 6.056, 21.977], [10.092, 4.307, 23.798], [8.513, 0.894, 20.182], [2.033, 7.807, 23.743], [8.654, 3.104, 17.934], [9.76, 6.057, 21.984], [7.244, 6.125, 19.655], [2.296, 9.638, 19.654], [4.39, 9.603, 19.033], [3.4, 4.305, 22.262], [5.808, 1.798, 19.278], [7.414, 9.667, 18.544], [1.987, 2.556, 21.779], [3.118, 0.98, 20.206], [2.034, 4.301, 23.736], [1.99, 2.65, 15.928], [3.402, 0.804, 22.262], [8.648, 4.306, 22.277], [10.093, 0.805, 23.796], [9.763, 2.557, 21.984], [0.739, 9.551, 23.369], [3.588, 5.28, 18.159], [8.65, 0.805, 22.274], [2.033, 0.802, 23.733], [3.646, 2.184, 14.736], [5.573, 1.562, 15.398], [1.984, 6.06, 21.783], [10.091, 7.802, 23.8], [7.236, 2.56, 21.79], [0.988, 1.1, 15.162], [7.577, 8.177, 15.076], [4.357, 4.006, 13.873], [7.672, 3.937, 13.108], [8.44, 8.424, 11.986], [7.696, 9.934, 16.42], [6.106, 9.362, 19.943], [2.664, 4.488, 15.329], [9.306, 10.332, 14.402], [5.766, 4.953, 12.576], [0.766, 8.92, 15.243], [0.145, 3.643, 16.494], [4.19, 8.918, 17.134], [7.793, 9.43, 13.503], [6.166, 4.405, 19.283], [6.072, 2.93, 13.992], [7.003, 6.355, 15.951], [0.624, 8.553, 19.227], [5.317, 7.267, 17.004], [5.106, 3.052, 16.799], [8.829, 2.928, 15.774], [9.842, 1.586, 11.034], [2.935, 7.658, 20.099]]}, "run_times": ["melt and quench of 2 cells with the learned potential PET-MAD, 64 runs (167 atoms): 2,305 to 6,877 s each on 4 vCPUs (AMD EPYC, Intel Xeon).", "r²SCAN relaxation, 128 runs (167 atoms): 154 to 1,148 s each on 16 vCPUs (AMD EPYC, Intel Xeon).", "HSE06 single point, 4 runs (167 atoms): 559 to 958 s each on 16 vCPUs (AMD EPYC, Intel Xeon)."]}